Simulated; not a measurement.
{"formula": "SrCaP2", "space_group": "P-62m", "property": "lattice thermal conductivity", "of": {"temperature_K": 600}, "method": {"name": "the phonons' Boltzmann equation with three-phonon, four-phonon and isotope scattering, and wave-like tunnelling between branches, on forces from r²SCAN+rVV10", "program": "The DFT code, phono3py 4.13 and FourPhonon 1.3, with our own scripts for the force constants", "known_error": "In our test of r²SCAN near 300 K on 44 crystals that are bonded in three dimensions, it lay typically 13% above single crystals' measured values and 50% above polycrystals', and one in ten was off by a factor of 2."}, "notes": ["Sr and Ca are ordered here on sites with like surroundings, over which a real sample may mix them at random. The conductivity is the ordered model's. Scattering by disorder is left out, so the disordered alloy's may be several times lower, above all where it mixes unlike masses.", "The conductivity is a mean over directions, for the perfect lattice as it is at 0 K, whether or not that survives to this temperature.", "The force constants were fitted to the forces in 90 randomly displaced supercells, with Born charges found by perturbation theory with r²SCAN.", "The strongest bonds set the cubic forces' share, which says little of a loosely held atom.", "The carriers' medians are weighted by the heat that each mode carries, and that of the free path needn't be the product of the other two. These medians follow whichever modes still carry the heat, so more scattering can raise them.", "Branches are counted from the lowest at each wavevector.", "The phonons' mesh has 891 wavevectors, and a listed mode's share of the heat is that of all its equivalent wavevectors together. The modes nearest Γ also stand for the longer waves that the mesh misses, so their shares, and those of the lowest frequencies, depend on the mesh.", "Tunnelling between branches is in the conductivity, and is left out of the shares of the heat and of the medians.", "An element's sites are numbered in the order in which the structure lists them.", "Wavevectors q are in the reciprocal axes of the conventional cell."], "caution": "The crystal's structure or ground state is in some doubt; see the notes after the results.", "values": {"conductivity_W_per_m_K": 2.8, "conductivity_by_axis_W_per_m_K": {"a": 2.7, "b": 2.7, "c": 2.9}, "isotopically_pure_conductivity_W_per_m_K": 2.8, "conductivity_in_100_nm_grains_W_per_m_K": 2.1, "conductivity_by_axis_within_one_100_nm_grain_W_per_m_K": {"a": 2.0, "b": 2.0, "c": 2.1}, "frequency_below_which_heat_is_carried_in_100_nm_grains_cm-1": {"50%": 78, "90%": 183}, "percent_of_heat_by_the_lowest_three_branches_in_100_nm_grains": 61, "lattice_thermal_diffusivity_mm2_per_s": 1.8, "isochoric_heat_capacity_MJ_per_m3_K": 1.56, "heat_carriers": {"median_free_path_nm": 19, "median_speed_km_per_s": 3.0, "median_lifetime_ps": 5.5, "percent_of_heat_capacity_that_carries_half_the_heat": 1.2}, "frequency_below_which_heat_is_carried_cm-1": {"50%": 62, "90%": 163}, "percent_of_heat_by_frequency_cm-1": {"0 to 20": 5, "20 to 40": 25, "40 to 60": 17, "60 to 80": 16, "80 to 100": 12, "100 to 120": 9, "120 to 140": 3, "140 to 160": 3, "160 to 180": 3, "180 to 200": 3, "over 200": 5}, "percent_of_heat_by_branch": {"1": 22, "2": 21, "3": 28, "4": 4, "5": 3, "6": 3, "7 to 36": 19}, "modes_that_carry_the_most_heat": [{"branch": 2, "at": "q = (1/9, 0, 1/11)", "equivalent_wavevectors": 12, "frequency_cm-1": 25, "speed_km_per_s": 3.2, "lifetime_ps": 67, "percent_of_heat": 7.8}, {"branch": 3, "at": "q = (1/9, 0, 0)", "equivalent_wavevectors": 6, "frequency_cm-1": 30, "speed_km_per_s": 5.5, "lifetime_ps": 30, "percent_of_heat": 5.8}, {"branch": 3, "at": "q = (0, 0, 1/11)", "equivalent_wavevectors": 2, "frequency_cm-1": 30, "speed_km_per_s": 5.7, "lifetime_ps": 62, "percent_of_heat": 4.5}, {"branch": 1, "at": "q = (1/9, 0, 0)", "equivalent_wavevectors": 6, "frequency_cm-1": 17, "speed_km_per_s": 3.1, "lifetime_ps": 54, "percent_of_heat": 3.4}, {"branch": 3, "at": "q = (1/9, 0, 1/11)", "equivalent_wavevectors": 12, "frequency_cm-1": 43, "speed_km_per_s": 5.6, "lifetime_ps": 6.5, "percent_of_heat": 2.2}, {"branch": 3, "at": "q = (1/9, 1/9, 0)", "equivalent_wavevectors": 6, "frequency_cm-1": 52, "speed_km_per_s": 5.3, "lifetime_ps": 12, "percent_of_heat": 1.6}, {"branch": 1, "at": "q = (1/9, 0, 1/11)", "equivalent_wavevectors": 12, "frequency_cm-1": 25, "speed_km_per_s": 3.3, "lifetime_ps": 13, "percent_of_heat": 1.5}, {"branch": 3, "at": "q = (2/9, 1/9, 0)", "equivalent_wavevectors": 12, "frequency_cm-1": 78, "speed_km_per_s": 4.7, "lifetime_ps": 7.9, "percent_of_heat": 1.4}], "heat_capacity_weighted_anharmonic_linewidth_percent_of_frequency": 3.5, "cubic_forces_at_classical_thermal_displacements_percent_of_harmonic": 28, "four_phonon_percent_of_heat_carrying_phonons_scattering": 8, "tunnelling_percent_of_conductivity": 8}, "structure": {"cell": {"a": 7.794, "c": 5.924}, "sites": [["Sr", "3f", 0.3618, 0, 0], ["Ca", "3g", 0.6927, 0, 0.5], ["P", "2e", 0, 0, 0.194], ["P", "4h", "1/3", "2/3", 0.3093]], "relaxed_in": "r²SCAN+rVV10", "starting_structure": "a calculated one, made by putting other elements into a structure from the Materials Project or the Crystallography Open Database and relaxing it with the learned potential PET-OMat"}, "ground_state": {"method": "r²SCAN+rVV10", "program": "dft", "energy_above_hull_meV_per_atom": 0, "magnetic_order": "none"}, "notes_on_the_results": {"notes": ["The conductivity would be 10% higher without four-phonon scattering, and unchanged in the relaxation-time approximation.", "Our own correction for the longest sound waves, which phono3py's mesh samples poorly, gives 10% of the conductivity.", "The grains' walls are taken to scatter every phonon. The conductivity in grains includes 0.23 W/(m K) of tunnelling, which was calculated again with the walls' scattering added to the modes' widths. The values by axis within one grain include tunnelling.", "Tunnelling isn't calculated again for the mean values without four-phonon scattering and with one isotope of each element, but is held at 0.23 W/(m K).", "By the fitted force constants, the lowest optical mode at Γ is 115 cm⁻¹, moving the atoms mostly along c, with 95% of its kinetic energy on Sr; and the lowest mode of the waves that double the cell, at M, is 75 cm⁻¹, moving the atoms mostly perpendicular to c, with 61% of its kinetic energy on Sr, 26% on P (22% on P2) and 13% on Ca. A mode can be low because its atoms are heavy, so these shares needn't show which atom is held most loosely.", "A separate calculation of its harmonic spectrum, by frozen waves, found no imaginary mode at its own wavevectors.", "The remaining notes are on the crystal's structure and ground state.", "At its size, the gap in r²SCAN+rVV10 is typically 20 to 40% too narrow, by our tests, and can be under half the real one."]}, "run_times": {"this_property": ["Drawing of randomly displaced supercells: 1 s on 4 vCPUs (AMD EPYC).", "r²SCAN+rVV10 single point, 94 runs: from 6 s (36 atoms, 9 k-points) to 27 s (60 atoms, 12 k-points) on 16 vCPUs (AMD EPYC), summing to 21 min.", "r²SCAN DFPT permittivity and Born charges with their ground state (12 atoms, 96 k-points, further k-points of its own for the field's response): 45 s on 16 vCPUs (AMD EPYC).", "phono3py and FourPhonon, phonon Boltzmann transport with three-phonon scattering and randomly sampled four-phonon processes, after a fit of force constants to given forces (12 atoms, 891 three-phonon q-points): 4.5 min on 16 vCPUs (AMD EPYC).", "Together these used 6.9 vCPU-hours."]}}